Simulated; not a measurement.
{"formula": "La2IrAl3", "space_group": "R-3m", "property": "Mössbauer parameters", "of": {"nucleus": "193Ir"}, "method": {"name": "r²SCAN", "program": "dft", "known_error": "These runs use's own PAW data, which differ from the ground state's."}, "notes": ["Spin–orbit coupling is left out, which can move the gradients at and beside Ir. In our tests it moved some heavy elements' by next to nothing, and Bi's in Bi₂Se₃ by over half."], "structure": {"cell": {"a": 5.61, "c": 13.676}, "sites": [["La", "6c", 0, 0, 0.3735], ["Ir", "3a", 0, 0, 0], ["Al", "9d", 0.5, 0, 0.5]], "relaxed_in": "r²SCAN", "starting_structure": "a calculated one from the Alexandria database"}, "values": {"sites": {"Ir": {"isomer_shift_mm_per_s": 0.46, "quadrupole_splitting_mm_per_s": 0.82, "Vzz_1e21_V_per_m2": 5.35, "asymmetry": 0, "Vzz_axis": "along c"}}}, "ground_state": {"method": "r²SCAN", "program": "dft", "energy_above_hull_meV_per_atom": 68, "magnetic_order": "none"}, "notes_on_the_results": {"notes": ["The parameters are for atoms at rest. Velocities are for the γ ray of 73 keV. The splitting has the sign of eQVzz, for the ground level's tabulated quadrupole moment Q of +751 mb (Stone, IAEA, INDC(NDS)-0833, 2021).", "By Löwdin's projections in the DFT code, Ir's d orbitals hold 8.08 electrons, and dxy + dx²−y² − (dxz + dyz)/2 − dz² is +0.08, with z along the axis of Vzz. These counts move charge from anions to cations, so they compare only between sites with like neighbours, and to about 0.03 electron. A positive imbalance makes Vzz more positive, but uneven p orbitals, which aren't counted, often outweigh it.", "The isomer shift is against Ir metal, from the density at the nucleus by a straight line that is fitted to the measured shifts of 7 sites. So few sites make the known error itself unsure, and five of them are complex ions, which we calculated in salts of our own choice.", "The remaining notes are on the crystal's structure and ground state.", "Another structure of this formula, one from Alexandria in space group P6_3/mmc, lies 48 meV per atom below the crystal."]}, "run_times": {"this_property": ["r²SCAN single point with electric field gradients (6 atoms, 15×15×15 k-mesh): 80 s on 4 vCPUs (Intel Xeon).", "r²SCAN single point with electric field gradients on a coarser k-mesh as a check (6 atoms, 12×12×12 k-mesh): 22 s on 4 vCPUs (Intel Xeon).", "r²SCAN single point (6 atoms, 9×9×9 k-mesh): 13 s on 4 vCPUs (Intel Xeon).", "Together these used 7.7 vCPU-minutes."]}}